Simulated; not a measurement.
{"formula": "NiS2", "space_group": "Pa-3", "property": "the elastic constants, and the bulk, shear and Young's moduli", "method": {"name": "small strains, starting from the crystal as relaxed in rev-vdW-DF2", "program": "VASP 6.6.1", "run_in": "rev-vdW-DF2", "as_run": ["VASP strained the relaxed crystal, in rev-vdW-DF2."], "in_general": "The cell is strained slightly along each independent direction, its atoms are relaxed, and the elastic constants are read from the stresses, in the ground state's own method and magnetic order. The moduli are Hill's means for a dense polycrystal at 0 K. They say how a perfect crystal gives at first, and nothing of when it yields or breaks. Our DFT code, VASP or ABINIT gives the forces and stresses, and our own scripts fit the constants to them. Outside our DFT code they also relax the atoms, and they correct VASP's stress for its cutoff.", "caveats": ["The ground state's runs didn't search the filling of the open d or f shell, so a state of lower energy, perhaps with a gap, may have been missed."]}, "notes": ["VASP strained the relaxed crystal, in rev-vdW-DF2."], "values": {"bulk_modulus_in_GPa": 103, "shear_modulus_in_GPa": 49, "Young's_modulus_in_GPa": 127}, "structure": {"cell": {"a": 5.605}, "sites": [["Ni", "4a", 0, 0, 0], ["S", "8c", 0.3916, 0.3916, 0.3916]], "relaxed_in": "rev-vdW-DF2", "starting_structure": "a measured one from the Crystallography Open Database"}, "notes_on_the_results": {"notes": ["Elastic constants in GPa (atoms relaxed under strains of about 2%, averaged over magnetic domains): C₁₁ = 156, C₁₂ = 77.0, C₄₄ = 56.2.", "A polycrystal, by Hill's mean: bulk modulus 103 GPa, shear modulus 48.8 GPa, Young's modulus 127 GPa, Poisson's ratio 0.30."]}, "run_times": {"this_calculation": ["The learned potential PET-OMat, finite-difference Hessian to precondition DFT's relaxation, 8 runs (12 atoms): 9 to 10 s each on 4 vCPUs (Intel Xeon), summing to 75 s.", "VASP, rev-vdW-DF2 relaxation in a fixed cell for the elastic constants, 8 runs (12 atoms, 1,210 k-points, spin-polarised): from 51 min to 2.8 h (both of those: 3 steps) on 16 vCPUs, summing to 13 h.", "Together these used 204 vCPU-hours."]}}